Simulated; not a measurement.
{"formula": "CsLi2As", "space_group": "Pmmn", "property": "orbital make-up of the electronic states", "method": {"name": "r²SCAN+rVV10, with Löwdin's projections of the states", "program": "our DFT code", "known_error": "In our tests on 61 crystals, our DFT code and VASP agreed within 0.05 eV on a centre and 1 point on a share nine times in ten, but another choice of orbitals often changes a share by 10 to 60% of itself, and typically moves a centre by 0.1 eV, or by 0.3 for an early metal's d and 0.7 for a metal's p."}, "notes": ["Our DFT code projects the states on free atoms' orbitals, made orthogonal by Löwdin's method, and our own script averages over energy, so counts and shares are approximate.", "A shell's centre is the mean energy of the middle 80% of its filled states, over all its element's atoms, and its marks are the means around their 10% and 90% points. Its count includes its share of the bonds, so a formally empty shell has one too.", "Energies are from the valence-band top, and states are counted down to −17 eV. A shell may have gaps between its marks, so its centre is a mean and needn't be a level. Weight in a distant band can pull a mark far out, and the centre too.", "The shares of the highest filled and the lowest empty state are means over any states that are degenerate with them. Those within 0.3 eV can differ, since a flatter band nearby can outweigh that state.", "The empty d shell of Cs isn't projected on, so the other atoms' shares take in part of that weight.", "These states are calculated without spin–orbit coupling, which would split Cs 5p.", "The remaining notes are on the crystal's structure and ground state.", "The gap in r²SCAN+rVV10 is typically 20 to 30% too narrow, by our tests."], "caution": "Some of these results are doubtful; see the notes after them.", "structure": {"origin_choice": 2, "cell": {"a": 4.468, "b": 7.011, "c": 6.735}, "sites": [["Cs", "2a", 0.25, 0.25, 0.0927], ["Li", "4e", 0.25, 0.0643, 0.5773], ["As", "2b", 0.25, 0.75, 0.3725]], "relaxed_in": "r²SCAN+rVV10", "starting_structure": "a calculated one, made by putting other elements into a structure from the Materials Project or the Crystallography Open Database and relaxing it with the learned potential PET-OMat"}, "values": {"filled_shells": {"Cs 5p": {"electrons_per_atom": 5.9, "centre_eV": -9.8, "lower_mark_eV": -10.2, "upper_mark_eV": -9.3}, "As 4s": {"electrons_per_atom": 1.7, "centre_eV": -9.17, "lower_mark_eV": -10.0, "upper_mark_eV": -8.9}, "As 4p": {"electrons_per_atom": 4.9, "centre_eV": -1.13, "lower_mark_eV": -2.0, "upper_mark_eV": -0.5}}, "shares_within_0.3_eV_of_the_valence_band_top_percent": {"As 4p": 94, "the rest": 6}, "shares_within_0.3_eV_of_the_conduction_band_bottom_percent": {"As 4s": 14, "As 4p": 8, "the rest": 78}, "shares_of_the_highest_filled_state_percent": {"As 4p": 97, "the rest": 3}, "shares_of_the_lowest_empty_state_percent": {"As 4s": 18, "As 4p": 3, "the rest": 79}}, "ground_state": {"method": "r²SCAN+rVV10", "program": "our DFT code", "energy_above_hull_meV_per_atom": 0, "magnetic_order": "none"}, "notes_on_the_results": {"notes": ["The highest energy at which Cs 5p holds most of the states is −9.45 eV, with no empty range between that and the next filled states.", "The rest of the states lies in shells that aren't named, such as most elements' outer s, or in no orbital, as between the atoms. At the conduction-band bottom it is so large that the named shells are a poor description. Most metals' empty p shells aren't projected on, so their neighbours' counts and shares take in part of that weight."]}, "run_times": {"this_property": ["Our DFT code, r²SCAN+rVV10 single point with density of states (8 atoms, 96 k-points, 936-point k-mesh for the density of states): 20 s on 16 vCPUs (AMD EPYC)."]}}